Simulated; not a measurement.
{"formula": "K4I2O9", "space_group": "P6_3/mmc", "property": "electric field gradients and quadrupole couplings", "method": {"name": "r²SCAN", "program": "dft", "known_error": "In our tests on 74 crystals, 83 quadrupole couplings of various elements lay typically 10% from the measured ones, and within 25% four times in five, though small ones can be far off."}, "notes": ["The gradients are for atoms at rest. Vzz is the tensor's principal value of largest size. A coupling is the size of eQVzz/h, for the isotope's tabulated quadrupole moment Q (Stone, IAEA, INDC(NDS)-0833, 2021). A site's number counts its element's sites in the structure's order.", "Spin–orbit coupling is left out, which can move the gradients at and beside I. In our tests it moved some heavy elements' by next to nothing, and Bi's in Bi₂Se₃ by over half.", "The remaining notes are on the crystal's structure and ground state.", "The gap in r²SCAN is typically 20 to 30% too narrow, by our tests."], "structure": {"cell": {"a": 6.102, "c": 15.942}, "sites": [["K", "2a", 0, 0, 0], ["K", "2b", 0, 0, 0.25], ["K", "4f", "1/3", "2/3", 0.1104], ["I", "4f", "1/3", "2/3", 0.6595], ["O", "6h", 0.5315, 0.063, 0.25], ["O", "12k", 0.1828, 0.3656, 0.6066]], "relaxed_in": "r²SCAN", "starting_structure": "a measured one from the Crystallography Open Database"}, "values": {"sites": {"K1": {"Vzz_1e21_V_per_m2": -1.62, "asymmetry": 0.0, "isotope": "39K", "quadrupole_coupling_size_MHz": 2.36, "highest_NQR_line_MHz": 1.18}, "K2": {"Vzz_1e21_V_per_m2": -0.56, "asymmetry": 0.0, "isotope": "39K", "quadrupole_coupling_size_MHz": 0.822, "highest_NQR_line_MHz": 0.411}, "K3": {"Vzz_1e21_V_per_m2": 1.57, "asymmetry": 0.0, "isotope": "39K", "quadrupole_coupling_size_MHz": 2.3, "highest_NQR_line_MHz": 1.15}, "I": {"Vzz_1e21_V_per_m2": 11.9, "asymmetry": 0.0, "Vzz_axis": "along c", "isotope": "127I", "quadrupole_coupling_size_MHz": 198, "highest_NQR_line_MHz": 59.3}, "O1": {"Vzz_1e21_V_per_m2": -14.2, "asymmetry": 0.58, "isotope": "17O", "quadrupole_coupling_size_MHz": 8.8, "highest_NQR_line_MHz": 2.5}, "O2": {"Vzz_1e21_V_per_m2": 16.2, "asymmetry": 0.05, "isotope": "17O", "quadrupole_coupling_size_MHz": 10.0, "highest_NQR_line_MHz": 3.01}}}, "ground_state": {"method": "r²SCAN", "program": "dft", "energy_above_hull_meV_per_atom": 0, "magnetic_order": "none"}, "notes_on_the_results": {"notes": ["By Löwdin's projections, I's p orbital along the axis of Vzz holds 0.85 electrons, and the two across it 0.85 each on average. These counts move charge from anions to cations, so they compare only between sites with like neighbours, and to about 0.03 electron. In our tests an imbalance of under 0.2 electron followed the gradient poorly."]}, "run_times": {"this_property": ["r²SCAN single point with electric field gradients (30 atoms, 108 k-points): 24 s on 4 vCPUs (AMD EPYC).", "r²SCAN single point (30 atoms, 108 k-points): 37 s on 4 vCPUs (AMD EPYC).", "Together these used 4.1 vCPU-minutes."]}}